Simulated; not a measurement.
{"formula": "HgAl2Te4", "space_group": "I-4", "property": "lattice thermal conductivity", "of": {"temperature_K": 300}, "method": {"name": "the phonons' Boltzmann equation with three-phonon, four-phonon and isotope scattering, and wave-like tunnelling between branches, on forces from r²SCAN+rVV10", "program": "The DFT code, phono3py 4.13 and FourPhonon 1.3, with our own scripts for the force constants", "known_error": "In our test of r²SCAN near 300 K on 44 crystals that are bonded in three dimensions, it lay typically 13% above single crystals' measured values and 50% above polycrystals', and one in ten was off by a factor of 2."}, "notes": ["The crystal is taken as perfectly ordered, and any mixing of its elements on one kind of site, as in a solid solution, would usually lower the conductivity, and greatly if their masses differ widely.", "The conductivity is a mean over directions, for the perfect lattice as it is at 0 K, whether or not that survives to this temperature.", "The force constants were fitted to the forces in 206 randomly displaced supercells, with Born charges found by perturbation theory with r²SCAN.", "The strongest bonds set the cubic forces' share, which says little of a loosely held atom.", "The carriers' medians are weighted by the heat that each mode carries, and that of the free path needn't be the product of the other two. These medians follow whichever modes still carry the heat, so more scattering can raise them.", "Branches are counted from the lowest at each wavevector.", "The phonons' mesh has 1,694 wavevectors, and a listed mode's share of the heat is that of all its equivalent wavevectors together. The modes nearest Γ also stand for the longer waves that the mesh misses, so their shares, and those of the lowest frequencies, depend on the mesh.", "Tunnelling between branches is in the conductivity, and is left out of the shares of the heat and of the medians.", "Wavevectors q are in the reciprocal axes of the conventional cell.", "The values leave out spin–orbit coupling.", "The remaining notes are on the crystal's structure and ground state.", "The gap in r²SCAN+rVV10 is typically 20 to 30% too narrow, by our tests.", "With spin–orbit coupling a gap in r²SCAN+rVV10 is usually too narrow, so it needn't be nearer the real one than the gap without."], "values": {"conductivity_W_per_m_K": 1.9, "conductivity_by_axis_W_per_m_K": {"a": 1.9, "b": 1.9, "c": 1.8}, "isotopically_pure_conductivity_W_per_m_K": 1.9, "conductivity_in_100_nm_grains_W_per_m_K": 1.0, "conductivity_by_axis_within_one_100_nm_grain_W_per_m_K": {"a": 1.1, "b": 1.1, "c": 0.97}, "frequency_below_which_heat_is_carried_in_100_nm_grains_cm-1": {"50%": 30, "90%": 93}, "percent_of_heat_by_the_lowest_three_branches_in_100_nm_grains": 67, "lattice_thermal_diffusivity_mm2_per_s": 1.5, "isochoric_heat_capacity_MJ_per_m3_K": 1.21, "heat_carriers": {"median_free_path_nm": 82, "median_speed_km_per_s": 1.6, "median_lifetime_ps": 44, "percent_of_heat_capacity_that_carries_half_the_heat": 0.43}, "frequency_below_which_heat_is_carried_cm-1": {"50%": 21, "90%": 65}, "percent_of_heat_by_frequency_cm-1": {"0 to 10": 13, "10 to 20": 32, "20 to 30": 26, "30 to 40": 10, "40 to 50": 3, "50 to 60": 4, "60 to 70": 3, "70 to 80": 2, "80 to 90": 1, "90 to 100": 1, "over 100": 5}, "percent_of_heat_by_branch": {"1": 32, "2": 25, "3": 24, "4": 3, "5": 2, "6": 4, "7 to 21": 10}, "modes_that_carry_the_most_heat": [{"branch": 3, "at": "q = (1/11, 0, 0)", "equivalent_wavevectors": 4, "frequency_cm-1": 14, "speed_km_per_s": 2.9, "lifetime_ps": 130, "percent_of_heat": 5.1}, {"branch": 3, "at": "q = (0, 0, 1/7)", "equivalent_wavevectors": 2, "frequency_cm-1": 12, "speed_km_per_s": 2.9, "lifetime_ps": 270, "percent_of_heat": 4.0}, {"branch": 1, "at": "q = (1/11, 0, 1/7)", "equivalent_wavevectors": 8, "frequency_cm-1": 8, "speed_km_per_s": 1.4, "lifetime_ps": 260, "percent_of_heat": 4.0}, {"branch": 3, "at": "q = (1/11, 0, 1/7)", "equivalent_wavevectors": 8, "frequency_cm-1": 21, "speed_km_per_s": 3.0, "lifetime_ps": 58, "percent_of_heat": 4.0}, {"branch": 1, "at": "q = (1/11, 0, 0)", "equivalent_wavevectors": 4, "frequency_cm-1": 9, "speed_km_per_s": 1.9, "lifetime_ps": 240, "percent_of_heat": 3.9}, {"branch": 2, "at": "q = (1/11, 0, 0)", "equivalent_wavevectors": 4, "frequency_cm-1": 10, "speed_km_per_s": 2.0, "lifetime_ps": 160, "percent_of_heat": 3.2}, {"branch": 1, "at": "q = (1/11, 1/11, 1/7)", "equivalent_wavevectors": 8, "frequency_cm-1": 13, "speed_km_per_s": 1.8, "lifetime_ps": 140, "percent_of_heat": 3.0}, {"branch": 2, "at": "q = (1/11, 0, 1/7)", "equivalent_wavevectors": 8, "frequency_cm-1": 14, "speed_km_per_s": 2.0, "lifetime_ps": 82, "percent_of_heat": 2.6}], "heat_capacity_weighted_anharmonic_linewidth_percent_of_frequency": 1.3, "cubic_forces_at_classical_thermal_displacements_percent_of_harmonic": 20, "four_phonon_percent_of_heat_carrying_phonons_scattering": 14, "tunnelling_percent_of_conductivity": 2}, "structure": {"cell": {"a": 6.176, "c": 11.795}, "sites": [["Hg", "2a", 0, 0, 0], ["Al", "2b", 0, 0, 0.5], ["Al", "2c", 0, 0.5, 0.25], ["Te", "8g", 0.2243, 0.2465, 0.6386]], "relaxed_in": "r²SCAN+rVV10", "starting_structure": "a calculated one from the Materials Project"}, "ground_state": {"method": "r²SCAN+rVV10", "program": "dft", "energy_above_hull_meV_per_atom": 0, "magnetic_order": "none"}, "notes_on_the_results": {"notes": ["The conductivity would be 18% higher without four-phonon scattering, and unchanged in the relaxation-time approximation.", "Our own correction for the longest sound waves, which phono3py's mesh samples poorly, gives 15% of the conductivity.", "The grains' walls are taken to scatter every phonon. The conductivity in grains includes 0.04 W/(m K) of tunnelling, which was calculated again with the walls' scattering added to the modes' widths. The values by axis within one grain include tunnelling.", "By the fitted force constants, the lowest optical mode at Γ is 42 cm⁻¹, moving the atoms mostly perpendicular to c, with 51% of its kinetic energy on Te and 45% on Hg; and the lowest mode of the waves that double the cell, at q = (1/2, 1/2, 0), is 30 cm⁻¹, moving the atoms mostly along c, with 51% of its kinetic energy on Hg and 45% on Te. Under 40 cm⁻¹ the fit can be off by tens of cm⁻¹, and can hide a weak instability. A mode can be low because its atoms are heavy, so these shares needn't show which atom is held most loosely.", "A separate calculation of its harmonic spectrum, by frozen waves, found no imaginary mode at its own wavevectors."]}, "run_times": {"this_property": ["Drawing of randomly displaced supercells: 2 s on 4 vCPUs (Intel Xeon).", "r²SCAN+rVV10 single point, 208 runs: from 8 s (21 atoms, 9 k-points) to 3.5 min (35 atoms, 12 k-points) on 4 vCPUs, summing to 1.8 h.", "r²SCAN+rVV10 single point, 2 runs (35 atoms, 6 k-points): 6 to 7 s each on 16 vCPUs (AMD EPYC).", "r²SCAN DFPT permittivity and Born charges with their ground state (7 atoms, 75 k-points, 7×7×7 k-mesh for the density and further k-points of its own for the field's response): 97 s on 4 vCPUs (AMD EPYC 9R45).", "phono3py and FourPhonon, phonon Boltzmann transport with three-phonon scattering and randomly sampled four-phonon processes, after a fit of force constants to given forces (7 atoms, 1,694 three-phonon q-points): 4.2 min on 16 vCPUs (Intel Xeon).", "Together these used 8.3 vCPU-hours."]}}